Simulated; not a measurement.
{"formula": "Sc2PdGa8", "space_group": "P4/mmm", "property": "electric field gradients and quadrupole couplings", "method": {"name": "r²SCAN", "program": "dft", "known_error": "In our tests on 74 crystals, 83 quadrupole couplings of various elements lay typically 10% from the measured ones, and within 25% four times in five, though small ones can be far off."}, "notes": ["The gradients are for atoms at rest. Vzz is the tensor's principal value of largest size. A coupling is the size of eQVzz/h, for the isotope's tabulated quadrupole moment Q (Stone, IAEA, INDC(NDS)-0833, 2021). A site's number counts its element's sites in the structure's order."], "caution": "Some of these results are doubtful; see the notes after them.", "values": {"sites": {"Sc": {"Vzz_1e21_V_per_m2": -0.44, "asymmetry": 0.0, "isotope": "45Sc", "quadrupole_coupling_size_MHz": 2.35, "highest_NQR_line_MHz": 0.504}, "Pd": {"Vzz_1e21_V_per_m2": null}, "Ga1": {"Vzz_1e21_V_per_m2": 7.48, "asymmetry": 0.22, "Vzz_axis": "at right angles to c", "isotope": "69Ga", "quadrupole_coupling_size_MHz": 30.9, "highest_NQR_line_MHz": 15.6}, "Ga2": {"Vzz_1e21_V_per_m2": 4.42, "asymmetry": 0.0, "Vzz_axis": "along c", "isotope": "69Ga", "quadrupole_coupling_size_MHz": 18.3, "highest_NQR_line_MHz": 9.14}, "Ga3": {"Vzz_1e21_V_per_m2": 8.8, "asymmetry": 0.47, "Vzz_axis": "at right angles to c", "isotope": "69Ga", "quadrupole_coupling_size_MHz": 36.4, "highest_NQR_line_MHz": 18.9}}}, "structure": {"cell": {"a": 4.182, "c": 10.727}, "sites": [["Sc", "2g", 0, 0, 0.316], ["Pd", "1a", 0, 0, 0], ["Ga", "2e", 0, 0.5, 0.5], ["Ga", "2h", 0.5, 0.5, 0.3089], ["Ga", "4i", 0, 0.5, 0.1333]], "relaxed_in": "r²SCAN", "starting_structure": "a calculated one from the Alexandria database"}, "ground_state": {"method": "r²SCAN", "program": "dft", "energy_above_hull_meV_per_atom": 2, "magnetic_order": "none"}, "notes_on_the_results": {"notes": ["In 10²¹ V/m², Vzz comes out as +0.6 (asymmetry 0.00) at Pd. That isn't given as a value, since it changes much with the k-points.", "By Löwdin's projections, Ga1's p orbital along the axis of Vzz holds 0.57 electrons, and the two across it 0.76 each on average; Ga2's p orbital along the axis of Vzz holds 0.64 electrons, and the two across it 0.76 each on average; Ga3's p orbital along the axis of Vzz holds 0.56 electrons, and the two across it 0.77 each on average. These counts move charge from anions to cations, so they compare only between sites with like neighbours, and to about 0.03 electron. In our tests such counts followed large changes of a gradient, but not always those of about 10%.", "At Sc, a coarser mesh of k-points may change the gradient by up to a quarter, or by 0.04 × 10²¹ V/m² where it is small."]}, "run_times": {"this_property": ["r²SCAN single point with electric field gradients (11 atoms, 968 k-points): 10 s on 16 vCPUs (AMD EPYC).", "r²SCAN single point with electric field gradients (11 atoms, 486 k-points): 26 s on 4 vCPUs (AMD EPYC).", "r²SCAN single point (11 atoms, 486 k-points): 32 s on 4 vCPUs (AMD EPYC).", "Together these used 6.5 vCPU-minutes."]}}